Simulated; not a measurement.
{"formula": "BaGaSnH", "space_group": "P3m1", "property": "Raman spectrum", "method": {"name": "harmonic modes at Γ, from force constants, Born charges and Raman tensors by perturbation theory in r²SCAN, with Placzek's formula for a powder's areas at 532 nm and 300 K, off resonance", "program": "The DFT code, with our own scripts for the modes, their symmetries and their areas", "known_error": "In our tests on 40 insulators, half of 110 measured Raman lines were met within 1.4%, and nine in ten within 7%."}, "notes": ["Strongest means of largest area. Widths aren't calculated, and a narrow line may stand taller.", "Only a few kinds of bond are examined in naming a mode's motion, so it may also stretch others.", "Stability away from Γ wasn't calculated.", "The values leave out spin–orbit coupling.", "The remaining notes are on the crystal's structure and ground state.", "With spin–orbit coupling a gap in r²SCAN is usually too narrow, so it needn't be nearer the real one than the gap without."], "caution": "Some of these results are doubtful; see the notes after them.", "structure": {"cell": {"a": 4.561, "c": 5.387}, "sites": [["Ba", "1a", 0, 0, 0], ["Ga", "1b", "1/3", "2/3", 0.4172], ["Sn", "1c", "2/3", "1/3", 0.5419], ["H", "1b", "1/3", "2/3", 0.0985]], "relaxed_in": "r²SCAN", "starting_structure": "a calculated one from the Materials Project"}, "values": {"lines_allowed_by_symmetry": 6, "strongest_line_cm-1": null, "strongest_line_percent_of_area": null, "strongest_line_efficiency_1e-9_per_cm_per_sr": null, "total_efficiency_1e-9_per_cm_per_sr": null, "lines": [{"frequency_cm-1": 91, "symmetry": "E", "area_percent_of_strongest": null, "kinetic_energy_and_motion": "Ba 58%, Sn 29%"}, {"frequency_cm-1": 102, "symmetry": "A1", "area_percent_of_strongest": null, "kinetic_energy_and_motion": "Ba 58%, Sn 30%"}, {"frequency_cm-1": 136, "symmetry": "A1", "area_percent_of_strongest": null, "kinetic_energy_and_motion": "Ga 66%, Sn 34%; shifts GaH groups"}, {"frequency_cm-1": 202, "symmetry": "E", "area_percent_of_strongest": null, "kinetic_energy_and_motion": "Ga 65%, Sn 35%; shifts GaH groups"}, {"frequency_cm-1": 754, "symmetry": "E", "area_percent_of_strongest": null, "kinetic_energy_and_motion": "H 100%; turns GaH groups"}, {"frequency_cm-1": 1228, "symmetry": "A1", "area_percent_of_strongest": null, "kinetic_energy_and_motion": "H 99%; stretches Ga–H"}], "optical_modes_by_where_symmetry_allows_them": {"Raman and infrared": "3A1 + 3E"}, "mean_electronic_permittivity": 15.62}, "ground_state": {"method": "r²SCAN", "program": "dft", "energy_above_hull_meV_per_atom": 0, "magnetic_order": "none"}, "notes_on_the_results": {"notes": ["In r²SCAN the least direct gap is only 0.55 eV, under our limit of 0.7 eV, below which a response of third order depends strongly on the gap, and may not be converged. So the lines' areas are unsettled, and nothing that rests on them counts as a value.", "By the unsettled areas, the line of largest area, at 202 cm⁻¹ and of symmetry E, has an efficiency of 74240 × 10⁻⁹ per cm and steradian, and 81% of the area of all the transverse lines. Together, they have 91343 × 10⁻⁹ per cm and steradian.", "With a least direct gap of only 0.55 eV in r²SCAN, the Raman strengths are rough, and in our test a gap of 1.2 eV gave ZnO the wrong strongest line. They grow fast as a gap narrows, so any error in the gap shows in them, and a laser of 2.33 eV that is near the real gap, or above it, gives other strengths, by resonance.", "Polar modes are given at their transverse frequencies, with only the Raman area that is scattered within about 15 cm⁻¹ of those. Their longitudinal and oblique waves scatter at other frequencies, up to 1292 cm⁻¹, and are left out of the lines, the total and the shares.", "The remaining notes are on the crystal's structure and ground state.", "At its size, the gap in r²SCAN is typically 20 to 40% too narrow, by our tests, and can be under half the real one."]}, "run_times": {"this_property": ["r²SCAN DFPT Γ-point phonons, permittivity and Born charges with their ground state (4 atoms, 448 k-points, 1,183-point k-mesh for the density and further k-points of its own for the field's response): 34 s on 16 vCPUs (AMD EPYC).", "r²SCAN DFPT Raman tensors and χ⁽²⁾ with their ground state (4 atoms, 5×5×5 k-mesh, 648-point k-mesh for the density and further k-points of its own for the field's response): 3.3 min on 16 vCPUs (AMD EPYC).", "Together these used 62 vCPU-minutes."]}}